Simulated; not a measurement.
{"material": "amorphous Hf₅₄Ta₄₆ oxide", "nominal_atomic_percent": {"Hf": 16.72, "O": 69.04, "Ta": 14.24}, "how_its_cells_were_made": "The learned potential PET-MAD-S 1.6 cooled 6 melts of about 98 atoms (starting temperature 4500 K) at 98 to 99 K/ps, with its pressure corrected to DFT's, to 45% of their starting temperature, and then to 300 K in a few ps. VASP, in r²SCAN+rVV10 without spin, then relaxed each glass's atoms and volume at 0 K. Springs kept the hot anions from pairing. So fast a quench leaves more disorder than a real glass has, and the composition may really crystallise or unmix.", "cell": "Number 4 of 6. One cell's values scatter about the glass's.", "atoms_in_the_cell": {"Hf": 16, "O": 67, "Ta": 14}, "structure": {"method": "A learned potential's quench, last relaxed in r²SCAN+rVV10 by our DFT code.", "cubic_cell_side_angstrom": 10.535, "positions_angstrom": {"Hf": [[9.45, 0.88, 2.53], [7.74, 9.42, 4.54], [4.91, 10.06, 6.49], [3.59, 5.65, 3.1], [6.55, 6.47, 1.95], [5.0, 1.67, 3.86], [9.46, 0.94, 6.38], [7.12, 3.39, 6.11], [3.91, 4.31, 6.37], [9.92, 7.64, 6.94], [1.39, 3.4, 0.39], [2.53, 7.56, 6.22], [6.67, 3.14, 0.9], [1.71, 10.24, 4.59], [9.45, 3.95, 8.9], [6.47, 9.91, 1.05]], "O": [[6.95, 7.63, 3.66], [3.59, 7.56, 2.38], [6.62, 7.75, 8.72], [4.3, 6.51, 5.62], [9.24, 0.45, 8.37], [2.79, 1.8, 9.67], [2.21, 4.44, 2.22], [3.5, 0.82, 7.24], [2.48, 4.81, 10.12], [10.21, 0.29, 0.81], [5.26, 2.79, 5.62], [5.64, 5.63, 3.69], [2.49, 2.06, 1.68], [4.61, 2.95, 0.39], [9.4, 8.53, 3.76], [0.91, 0.65, 6.33], [10.35, 5.41, 7.75], [3.01, 1.39, 4.18], [5.79, 2.95, 2.71], [7.75, 6.63, 6.54], [0.64, 1.17, 3.61], [8.11, 2.61, 9.77], [7.99, 10.02, 10.19], [2.53, 10.13, 0.93], [8.9, 9.39, 6.28], [2.25, 5.49, 6.63], [5.9, 5.06, 6.58], [1.36, 9.03, 3.0], [2.02, 3.11, 6.78], [8.49, 5.86, 9.42], [4.93, 0.42, 2.12], [0.54, 2.73, 9.2], [6.0, 0.26, 4.85], [9.92, 3.01, 6.84], [6.15, 8.54, 5.82], [4.28, 3.7, 8.25], [8.74, 0.78, 4.53], [4.82, 5.49, 1.29], [0.1, 3.01, 2.08], [2.1, 6.64, 4.24], [4.03, 8.51, 7.64], [0.81, 8.53, 5.39], [8.2, 3.81, 4.51], [0.83, 6.89, 1.76], [5.92, 8.01, 0.75], [8.51, 7.27, 1.15], [10.38, 6.23, 5.45], [7.71, 4.77, 1.79], [8.27, 2.36, 2.05], [0.41, 3.8, 4.41], [3.22, 7.67, 10.29], [9.66, 5.82, 3.12], [4.66, 9.95, 10.16], [1.21, 7.72, 7.66], [7.75, 10.15, 2.51], [6.25, 1.22, 0.05], [7.81, 4.25, 7.73], [1.11, 10.5, 8.84], [3.35, 9.34, 5.3], [9.45, 8.1, 8.97], [0.6, 8.38, 0.02], [10.35, 4.86, 0.12], [7.59, 1.71, 7.05], [3.23, 3.94, 4.39], [6.38, 4.65, 9.95], [6.07, 10.5, 8.07], [4.82, 6.18, 8.84]], "Ta": [[10.15, 9.86, 9.74], [3.79, 0.95, 0.56], [6.19, 6.72, 5.3], [6.84, 5.89, 8.4], [2.24, 8.28, 1.31], [4.78, 8.17, 9.36], [1.84, 2.86, 3.39], [1.95, 1.51, 7.93], [7.41, 0.93, 8.96], [0.59, 4.52, 6.27], [0.3, 7.31, 3.69], [9.84, 6.81, 0.05], [9.16, 4.08, 2.93], [4.31, 4.58, 9.94]]}}, "density": {"method": "The volume that VASP's r²SCAN+rVV10 gave after the learned potential's quench.", "known_error": "It was 4% from the measured density (root mean square) in 45 oxide glasses and dense films.", "g_per_cm3": 9.17}, "thermal_conductivity": {"method": "Calculated by the harmonic theory of Allen and Feldman, in r²SCAN+rVV10 without spin, by our plane-wave PAW DFT code. That relaxed the cell's atoms again at its volume, to 0.003 eV/Å, and found its force constants by perturbation theory, at 500 eV and Γ. They were interpolated to 4×4×4 wavevectors, with the long-ranged forces of the Born charges. A mode's diffusivity sums its couplings to the others by the heat flux, and we gave that sum's delta function a Gaussian's standard deviation of 1.2 meV, which is four spacings of the lower half of the modes. The modes have Bose–Einstein statistics, and the structure is frozen at every temperature. Anharmonicity, the long free paths of sound waves, any electrons' heat and a film's interfaces are left out.", "known_error": "It usually reads low, and it failed its check on films. For about 55 bulk oxide glasses at room temperature, it gave a median 0.8 of the measured value, and 0.65 to 1.1 for eight in ten. About a quarter of those were measured as diffusivities, which we multiplied by our own heat capacities. For 19 oxide and nitride films the median was 0.8 too, but that range was 0.5 to 1.6, and it predicted the changes between one laboratory's films no better than assuming none. In–Zn and In–Ga–Zn oxides read 0.45 to 0.75, and no oxide of Hf or Zr could be checked. Other temperatures are nearly unchecked, and the cold values can be much lower still, as Si₃N₄'s was at 100 K.", "at_300_k_w_per_m_k": 0.891, "along_x_y_and_z_at_300_k_w_per_m_k": [0.88, 0.877, 0.915], "by_temperature_w_per_m_k": {"100 K": 0.435, "150 K": 0.601, "200 K": 0.728, "250 K": 0.822, "300 K": 0.891, "400 K": 0.979, "500 K": 1.03, "600 K": 1.06}}, "dielectric_response": {"method": "Perturbation theory in r²SCAN+rVV10 by our DFT code, on a shifted 2×2×2 mesh, with the ions' part from the harmonic modes at Γ. One soft mode can dominate that part in a cell.", "known_error": "These weren't themselves checked against measurements. In 356 oxide cells both constants were a median 2% above those of a method in VASP, whose static constant erred by about 25% against measured oxides. That one was 1.6 to 1.8 times too high for five of nine films with much La or Zr, and only 0.4 to 0.6 of the four highest measured constants, those of Nb₂O₅, SrTa₂O₆, LaLuO₃ and a bismuth borate.", "electronic_dielectric_constant": 4.73, "static_dielectric_constant": 23.8, "mean_born_charges_e": {"Hf": 5.29, "O": -2.56, "Ta": 6.22}}, "run_times": ["r²SCAN+rVV10 relaxation, perturbation theory with a field and Allen–Feldman sums in our DFT code (97 atoms): 665 s on 16 vCPUs (AMD EPYC)."]}